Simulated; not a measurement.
{"formula": "Ba3CeRu2O9", "space_group": "P6_3/mmc", "property": "magnetic ordering temperature, exchange couplings and magnons", "method": {"name": "r²SCAN linear response, with a classical Monte Carlo", "program": "The DFT code and UppASD 6.0.2"}, "notes": ["The spins are turned slightly, with all the electrons free to relax, and the energy is mapped on E = −Σ J e·e over pairs of unit vectors, so a positive J favours parallel spins.", "The model leaves out anisotropy, which can hold a collinear order against a small gain.", "The Curie–Weiss temperature is much rougher than an ordering temperature, and can have the wrong sign where couplings compete.", "A coupling's neighbours are the number of such pairs that an atom of its first site has, on average.", "With the same couplings, quantum spins S would have mean-field and Curie–Weiss temperatures (S + 1)/S times as large as these classical ones.", "An element's sites are numbered as they come in the structure.", "The remaining notes are on the crystal's structure and ground state.", "r²SCAN can choose the wrong magnetic order, or give one to a crystal that really has none."], "caution": "Some of these results are doubtful; see the notes after them.", "values": {"neel_temperature_K": null, "mean_field_temperature_K": null, "curie_weiss_temperature_K": -197, "model_keeps_the_order": false, "magnon_bandwidth_meV": null, "mean_spins_with_what_they_induce_μB": {"Ru": 1.38}, "chief_couplings": [{"pair": "Ru–Ru", "distance_Å": 2.47, "neighbours": 1, "spins": "opposed", "J_meV": -36.4}, {"pair": "Ru–Ru", "distance_Å": 5.91, "neighbours": 6, "spins": "parallel", "J_meV": {"from": -5.1, "to": -0.4}}, {"pair": "Ru–Ru", "distance_Å": 5.94, "neighbours": 1, "spins": "parallel", "J_meV": 3.8}, {"pair": "Ru–Ru", "distance_Å": 5.94, "neighbours": 1, "spins": "parallel", "J_meV": -2.3}, {"pair": "Ru–Ru", "distance_Å": 5.94, "neighbours": 1, "spins": "parallel", "J_meV": 1.2}, {"pair": "Ru–Ru", "distance_Å": 6.4, "neighbours": 2, "spins": "opposed", "J_meV": -1.2}, {"pair": "Ru–Ru", "distance_Å": 6.4, "neighbours": 4, "spins": "opposed", "J_meV": -0.8}]}, "structure": {"cell": {"a": 5.907, "c": 14.654}, "sites": [["Ba", "2b", 0, 0, 0.25], ["Ba", "4f", "1/3", "2/3", 0.1002], ["Ce", "2a", 0, 0, 0], ["Ru", "4f", "1/3", "2/3", 0.6658], ["O", "6h", 0.5096, 0.0192, 0.25], ["O", "12k", 0.1756, 0.3512, 0.5886]], "relaxed_in": "r²SCAN", "starting_structure": "a measured one from the Crystallography Open Database"}, "measured": ["Measurements find no magnetic order, at a low temperature, by magnetic susceptibility and neutron diffraction, on a polycrystal (with the Ru dimers in a nonmagnetic singlet state; Chen et al., Journal of the American Chemical Society, 2019)."], "ground_state": {"method": "r²SCAN", "program": "dft", "energy_above_hull_meV_per_atom": 0, "magnetic_order": "antiferromagnetic", "kind_of_order_is_decided_in_this_method": null}, "notes_on_the_results": {"notes": ["These values belong to the calculated collinear order, which may well not be the real one, and another order would have others. With no atom moved, an order that alternates from cell to cell lies 6.5 meV per Ru lower than the order that the search found.", "In this calculation it is an insulator, with a gap of 0.24 eV. That is judged on a k-mesh, between whose points so narrow a gap may close. The moments on O1 (0.10 μB) and O2 (0.11 μB) count as induced, and not as spins. Induced moments are by Hirshfeld's partitioning.", "All of one atom's couplings add up to: Ru +31.2 meV. In such a sum each counts as positive where it favours this order. The model fades them out between 7 and 14 Å, and each sum is of the faded ones, though the chief couplings are given whole. In the model, parallel spins lie 41 meV per spin above this order, with the structure held.", "Cooled in UppASD, the model ends in a spiral or canted state, 4.5 meV per spin below this order. That gain is 22.2% of the cooled state's energy. In that state the Ru–Ru pairs at 5.91 Å that are parallel in this order have a mean cosine of −0.48, and the Ru–Ru pairs at 6.40 Å that are opposed in this order have a mean cosine of +0.48.", "In a classical Monte Carlo (UppASD) the cooled state orders at 11 K, against 155 K in mean field. Since that state isn't the collinear order that was calculated, neither of its temperatures is given as a value. Couplings from small turns may not hold so far from the calculated order, so they suggest only that turning some spins would lower it. Many other orders have almost the same energy, and the order in which the simulated sample began may only be frozen in, so the Monte Carlo's figure is an upper bound.", "The response is on a k-mesh of 54 points, with a smearing of 0.05 eV.", "The remaining notes are on the crystal's structure and ground state.", "Whether the kind of order is decided isn't given, since it didn't pass our checks.", "A distortion to a lower symmetry shifts atoms by up to 0.05 Å, which is averaged out in the structure that is given.", "Without a U, the gap in r²SCAN of a compound with moments on an open d shell can be several times too narrow.", "The ground state leaves out spin–orbit coupling, which is strong on Ru, and can change or remove the moments, and with them the order and any gap."]}, "run_times": {"this_property": ["r²SCAN single point (60 atoms, 24 k-points, spin-polarised, light settings): 2.3 min on 16 vCPUs (AMD EPYC).", "r²SCAN single point with exchange couplings (60 atoms, 54 k-points, spin-polarised): 21 min on 16 vCPUs (Intel Xeon).", "UppASD, classical Heisenberg Monte Carlo temperature scan with the model's ground state (8 spins and 392 couplings per cell, supercells of some thousands of spins): 5.2 min on 2 vCPUs (AMD EPYC).", "Together these used 6.3 vCPU-hours."]}}